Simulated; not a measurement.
{"formula": "Bi2ZnMnO6", "space_group": "P4mm", "property": "magnetic ground state among collinear orders", "method": {"name": "r²SCAN+U (U = 1.7 eV on Mn)", "program": "dft", "known_error": "On oxides and halides with a U in our tests, it told rightly whether a magnet has a net moment or is an antiferromagnet in 158 of 184, missed measured ordered moments by 0.3 μB on average, and gave an order to 10 of 11 that really have none. Its competing phases and elements may have used any of our builds. Put on one zero, their energies agreed within 0.13 meV per atom in nine of ten, but about one magnetic run in fifty ended in another state."}, "notes": ["The moments are spins alone, and a site's is that within a sphere whose radius is about 0.4 of its atom's shortest bond.", "The values with spin–orbit coupling rest on a further run, with no atom moved and the spins started along c. All the others leave it out.", "In our tests on oxides, the gap in r²SCAN with a U missed measured ones by 0.5 eV on average, and was about as often too wide as too narrow."], "caution": "Some of these results are doubtful; see the notes after them.", "structure": {"cell": {"a": 5.282, "c": 4.593}, "sites": [["Bi", "2c", 0.5, 0, 0], ["Zn", "1a", 0, 0, 0.4549], ["Mn", "1b", 0.5, 0.5, 0.4043], ["O", "1a", 0, 0, 0.8652], ["O", "1b", 0.5, 0.5, 0.7887], ["O", "4d", 0.259, 0.259, 0.2981]], "relaxed_in": "r²SCAN+U (U = 1.7 eV on Mn)", "starting_structure": "a calculated one from the Alexandria database"}, "values": {"magnetic_order": "antiferromagnetic", "kind_of_order_is_decided_in_this_method": true, "net_moment_μB_per_formula_unit": 0.0, "site_moments_μB": {"Mn": [2.43, -2.43]}, "with_spin_orbit": {"sizes_of_spin_moments_μB": {"Mn": 2.43}}, "without_it_on_the_same_k_points": {"sizes_of_spin_moments_μB": {"Mn": 2.43}}, "list_of_orders": [{"order": "the ground state's order (spins opposed in none of the Mn–Mn pairs at 4.59 Å and all at 5.28 Å)", "energy_meV_per_magnetic_atom": -0.8}, {"order": "parallel spins", "energy_meV_per_magnetic_atom": 0}, {"order": "spins opposed in none of the Mn–Mn pairs at 4.59 Å and half at 5.28 Å", "energy_meV_per_magnetic_atom": 0.4}, {"order": "spins opposed in all of the Mn–Mn pairs at 4.59 Å and none at 5.28 Å", "energy_meV_per_magnetic_atom": 1.0}]}, "ground_state": {"method": "r²SCAN+U", "program": "dft", "energy_above_hull_meV_per_atom": 98}, "notes_on_the_results": {"notes": ["By their coarse meshes of k-points, the list's energies can be several meV off.", "Spins are parallel out to 4.59 Å, and opposed in all of the Mn–Mn pairs at 5.28 Å and in all at 7.00 Å. The spins form alternating (110) layers, 3.7 Å apart.", "This is the lowest state found from seven collinear starts. The list's distances and energies, per Mn, are from rougher runs with fewer k-points, on the structure relaxed from parallel spins. With the two compared states relaxed and with the full k-points, this state lies 0.8 meV per Mn below parallel spins. The list leaves out further states, from +1.3 up."]}}